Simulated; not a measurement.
{"formula": "Rb3RuOF5", "space_group": "I4mm", "property": "electric field gradients and quadrupole couplings", "method": {"name": "r²SCAN", "program": "dft", "known_error": "In our tests on 74 crystals, none a known magnet or with a U, 83 quadrupole couplings lay typically 10% from the measured ones, but small ones can be far off, and in four salts with nearly degenerate d orbitals Fe's Mössbauer splittings were mostly 1.6 to 3 times too large."}, "notes": ["The gradients are for atoms at rest. Vzz is the tensor's principal value of largest size. A coupling is the size of eQVzz/h, for the isotope's tabulated quadrupole moment Q (Stone, IAEA, INDC(NDS)-0833, 2021). A site's number counts its element's sites in the structure's order.", "The gradients are those of the magnetic state, whose order, uneven filling of the orbitals or slight distortion can give a site a gradient or an asymmetry that the structure's symmetry forbids. Where it makes a site's atoms differ, the largest is given. An NQR line leaves out the hyperfine field of that order, which would split it.", "The remaining notes are on the crystal's structure and ground state.", "r²SCAN can choose the wrong magnetic order, or give one to a crystal that really has none."], "caution": "The crystal's structure or ground state is in some doubt; see the notes after the results.", "structure": {"cell": {"a": 6.488, "c": 9.094}, "sites": [["Rb", "2a", 0, 0, 0], ["Rb", "4b", 0, 0.5, 0.2459], ["Ru", "2a", 0, 0, 0.4884], ["O", "2a", 0, 0, 0.2936], ["F", "2a", 0, 0, 0.7127], ["F", "8c", 0.2169, 0.2169, 0.5013]], "relaxed_in": "r²SCAN", "starting_structure": "a calculated one from the Open Quantum Materials Database"}, "values": {"sites": {"Rb1": {"Vzz_1e21_V_per_m2": -0.87, "asymmetry": 0.0, "Vzz_axis": "along c (along its bonds to F and O)", "isotope": "87Rb", "quadrupole_coupling_size_MHz": 2.82, "highest_NQR_line_MHz": 1.41}, "Rb2": {"Vzz_1e21_V_per_m2": -0.77, "asymmetry": 0.72, "Vzz_axis": "at right angles to c (towards a neighbouring O)", "isotope": "87Rb", "quadrupole_coupling_size_MHz": 2.48, "highest_NQR_line_MHz": 1.34}, "Ru": {"Vzz_1e21_V_per_m2": 6.44, "asymmetry": 0.0, "isotope": "101Ru", "quadrupole_coupling_size_MHz": 71.6, "highest_NQR_line_MHz": 21.5}, "O": {"Vzz_1e21_V_per_m2": 4.18, "asymmetry": 0.0, "isotope": "17O", "quadrupole_coupling_size_MHz": 2.59, "highest_NQR_line_MHz": 0.776}, "F1": {"Vzz_1e21_V_per_m2": 5.8, "asymmetry": 0.0}, "F2": {"Vzz_1e21_V_per_m2": 11.2, "asymmetry": 0.14}}}, "ground_state": {"method": "r²SCAN", "program": "dft", "energy_above_hull_meV_per_atom": 36, "magnetic_order": "antiferromagnetic"}, "notes_on_the_results": {"notes": ["The remaining notes are on the crystal's structure and ground state.", "Without a U, the gap in r²SCAN of a compound with moments on an open d shell can be several times too narrow.", "The ground state leaves out spin–orbit coupling, which is strong on Ru, and can change or remove the moments, and with them the order and any gap."]}, "run_times": {"this_property": ["r²SCAN single point with electric field gradients (20 atoms, 96 k-points, spin-polarised): 25 s on 16 vCPUs (Intel Xeon)."]}}